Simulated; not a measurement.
{"formula": "SrAg2SiS4", "space_group": "I222", "property": "point defect", "of": {"defect": "Sr vacancy"}, "method": {"name": "HSE06 supercell at one k-point, with the atoms held where r²SCAN left them after a search in PBEsol, and corrected for its size", "program": "VASP 6.6.1, with our DFT code for the band gap and the permittivities, and pydefect 0.10.1 for the correction"}, "notes": ["Charges from +2 to −2 were calculated, in a supercell of 48 atoms whose images lie 10.2 Å apart. There, at one mean-value k-point, away from Γ, VASP relaxed 13 defect structures with PBEsol, and then, with r²SCAN, the best at each charge that the defect held. A relaxation stops, often at its first step in the second functional, once it is predicted to gain under 4 meV more in the first or 8 meV in the second, and that gain is counted. One that runs out of steps may have up to 50 meV left. The size correction (after Kumagai and Oba) uses a static permittivity of 10.4 to 14.7 by axis.", "At a charge of 0 or above, the vacancy's holes can bond the anions around it in many ways. So further starting structures brought those anions together, or moved one towards the empty site. The most promising new structures, if any, were also relaxed in r²SCAN, and count where it finds them clearly lower. A still lower one isn't ruled out.", "A shallow level's depth isn't the hybrid's own, since the model takes its mass and permittivity from the study in r²SCAN.", "The remaining notes are on the crystal's structure and ground state.", "r²SCAN puts Cu's and Ag's filled d levels too high, so such a compound's gap is typically 0.6 to 1.1 eV too narrow, and can close."], "caution": "Some of these results are doubtful; see the notes after them.", "structure": {"cell": {"a": 6.747, "b": 6.841, "c": 7.626}, "sites": [["Ag", "4i", 0, 0, 0.2966], ["Sr", "2b", 0.5, 0, 0], ["Si", "2d", 0, 0.5, 0], ["S", "8k", 0.1827, 0.3164, 0.8422]], "relaxed_in": "r²SCAN", "starting_structure": "a calculated one, made by putting other elements into a structure from the Materials Project or the Crystallography Open Database and relaxing it with the learned potential PET-OMat"}, "values": {"host_band_gap_eV": 1.71, "stable_charges": [0, -1, -2], "transition_levels": [{"charges": "0/-1", "above_valence_band_eV": 0.04, "below_conduction_band_eV": 1.67, "kind": "shallow acceptor"}, {"charges": "-1/-2", "above_valence_band_eV": 0.16, "below_conduction_band_eV": 1.55, "kind": "shallow acceptor"}]}, "ground_state": {"method": "r²SCAN", "program": "our DFT code", "energy_above_hull_meV_per_atom": 0, "magnetic_order": "none"}, "notes_on_the_results": {"notes": ["VASP then ran HSE06 on two of the defect's structures and on the perfect cell, with the atoms held. Those are the states that were stable in r²SCAN or might become so, and the hybrid hasn't tested any other charge. The valence-band top is the perfect cell's highest level, moved by r²SCAN's step from its k-point to the true top, and the gap of 1.7 eV is HSE06's by our DFT code.", "As the Fermi level rises through the gap, the defect's charge goes from 0 to −1, then −2. (0/−1) is shallow: no deeper state of its hole was found, and a hydrogen-like model with a calculated band mass of 0.43 free-electron masses binds it by roughly 0.04 eV. (−1/−2) is shallow: no deeper state of its hole was found, and a hydrogen-like model with a calculated band mass of 0.43 free-electron masses binds it by roughly 0.16 eV. No positive state was found to be stable in the gap.", "Counting from the valence-band top, the study from r²SCAN's energies, in the same gap, has (0/−1) shallow, about 0.04 eV from the valence-band top by a hydrogen-like model; (−1/−2) shallow, about 0.16 eV from the valence-band top by a hydrogen-like model.", "At a charge of −2, its 8 nearest S (at first 3.15 to 3.27 Å away) move about 0.15 Å outwards, its 4 nearest Ag (at first 3.76 Å away) move about 0.3 Å inwards, and its 2 nearest Si (at first 3.81 Å away) move about 0.05 Å outwards.", "In HSE06 some of the charge is in a band at a charge of −1, so that state is left out.", "These further numbers aren't settled. A state at a charge of −1 isn't counted, since some of the charge is in a band. If it is counted, then by HSE06's own states, at −1 and −2, (−1/−2) lies 0.01 eV inside the valence band. The energy of so spread a hole depends on the cell. At its one k-point, the perfect crystal's highest filled level lies 0.37 eV below the valence-band top, and the hole gains up to 0.12 eV by exchange with itself."], "on_the_method": {"known_error": "This sort of defect wasn't checked systematically, but donors' levels deeper than 0.1 eV were 0.3 eV from measured ones on average, and anion vacancies' 0.5 eV."}}, "run_times": {"this_property": ["Our DFT code, r²SCAN single point (8 atoms, 4×4×4 k-mesh): 5 s on 4 vCPUs (AMD EPYC).", "Our DFT code, HSE06 single point (8 atoms, 96 k-points): 4.3 min on 16 vCPUs (AMD EPYC).", "Our DFT code, r²SCAN single point with band energies (8 atoms, 108 k-points, bands at 4 k-points): 11 s on 4 vCPUs (AMD EPYC).", "Our DFT code, r²SCAN DFPT Γ-point phonons, permittivity and Born charges with their ground state (8 atoms, 96 k-points, further k-points of its own for the field's response): 96 s on 4 vCPUs (Intel Xeon Platinum 8488C).", "pydefect, finite-size charge corrections, 8 runs: 2 to 3 s each on 4 vCPUs (AMD EPYC), summing to 19 s.", "Its runs, timed or not, include those on the perfect crystal, and the semilocal search for the defect's structures."]}}